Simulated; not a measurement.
{"formula": "ScAlTeO6", "space_group": "P-31c", "property": "point defect", "of": {"defect": "Sc vacancy"}, "method": {"name": "r²SCAN supercell at one k-point, searched from several starting structures in PBEsol, corrected for its size, and set against HSE06's band edges", "program": "VASP 6.6.1, with our DFT code for the band edges and the permittivity, our DFT code for the search for higher spins, and pydefect 0.10.1 for the correction", "known_error": "This sort of defect wasn't checked systematically, but donors' levels deeper than 0.1 eV were 0.4 eV from measured ones on average, and anion vacancies' 0.6 eV, and localised holes were up to 0.8 eV too deep; formation energies were 0.5 eV off for Schottky and Frenkel pairs, nearly all in halides, and a like calculation of neutral oxygen vacancies was 0.8 eV off."}, "notes": ["Charges from +3 to −3 were calculated, in a supercell of 72 atoms whose images lie 9.9 Å apart. There, at one mean-value k-point, away from Γ, VASP relaxed 47 defect structures with PBEsol, and then, with r²SCAN, the best at each charge that the defect held. A relaxation stops, often at its first step in the second functional, once it is predicted to gain under 4 meV more in the first or 8 meV in the second, and that gain is counted. One that runs out of steps may have up to 50 meV left. The size correction (after Kumagai and Oba) uses a static permittivity of 13.3 to 13.4 by axis.", "The remaining notes are on the crystal's structure and ground state.", "The gap in r²SCAN is typically 20 to 30% too narrow, by our tests."], "caution": "Some of these results are doubtful; see the notes after them.", "values": {"host_band_gap_eV": 5.29, "stable_charges": null, "transition_levels": [{"charges": "-1/-2", "above_valence_band_eV": null, "below_conduction_band_eV": null}, {"charges": "-2/-3", "above_valence_band_eV": 2.13, "below_conduction_band_eV": 3.16, "kind": "hole localised at the defect"}], "formation_energy_with_fermi_level_at_valence_band_top_eV": {"+3": 5.1, "+2": 5.66, "+1": 6.54, "-1": null, "-2": 10.73, "-3": 12.86}, "formation_energy_with_fermi_level_in_mid_gap_eV": 4.92, "growth_for_these_energies": {"favours_the_defect": "most", "chemical_potentials_from_elements_at_0_K_eV": {"Sc": -8.35}, "in_equilibrium_with": ["the phases into which the crystal would decompose, in its place", "O₂ gas at 1000 K and 1 bar", "solid Sc₂TeO₆ from the Materials Project", "solid TeO₂ from the Materials Project"]}, "opposite_growth": {"chemical_potentials_from_elements_at_0_K_eV": {"Sc": -7.5}, "in_equilibrium_with": ["the phases into which the crystal would decompose, in its place", "solid Sc₂TeO₆ from the Materials Project", "solid Sc₂Te₅O₁₃ from the Materials Project", "solid Sc₆TeO₁₂ (structure by analogy)"], "adds_to_formation_energy_eV": 0.85}, "unpaired_electrons": {"-2": 1, "-3": 0}, "capture_of_a_carrier": {"charge_before": -2, "captures": "electron", "zero_phonon_line_eV": 3.16, "relaxation_energy_eV": 1.29, "mean_phonon_energy_meV": 72, "huang_rhys_factor": 17.9, "classical_barrier_to_nonradiative_capture_eV": 0.68, "emission_peak_if_radiative_eV": 1.88, "emission_width_at_300_K_eV": 0.76}}, "structure": {"cell": {"a": 4.957, "c": 9.149}, "sites": [["Sc", "2b", 0, 0, 0], ["Al", "2c", "1/3", "2/3", 0.25], ["Te", "2d", "2/3", "1/3", 0.25], ["O", "12i", 0.0026, 0.355, 0.1361]], "relaxed_in": "r²SCAN", "starting_structure": "a calculated one from the Alexandria database"}, "ground_state": {"method": "r²SCAN", "program": "our DFT code", "energy_above_hull_meV_per_atom": 24, "magnetic_order": "none"}, "notes_on_the_results": {"notes": ["Aligned by the mean electrostatic potential, HSE06's valence-band top lies 0.84 eV below r²SCAN's, and its conduction-band bottom 0.46 eV above r²SCAN's, whose gap is 3.99 eV with the supercell's settings. These values leave out spin–orbit coupling, which hardly changes the ground state's gap. Unless it is said below, a deep level stays put while those edges move, so its depth changes by that edge's shift.", "At the level (−2/−3) the hole is localised on a single O (one with 1 Al and 1 Te neighbours). Its energy is taken from the orbital that it empties, in the distorted cell with that orbital filled, since r²SCAN would spread it out, and moves with the valence-band top from r²SCAN to HSE06.", "At a charge of −3, its 6 nearest O (at first 2.15 Å away) move about 0.1 Å outwards. At a charge of +1, with two unpaired electrons and 55% of the atoms' spin on one O, one O atom nearby moves 2.4 Å, into the empty site, and then has 1 O at 1.29 Å. At a charge of +2, with one unpaired electron and 62% of the atoms' spin on two O, one O atom nearby moves 2.4 Å, into the empty site, and then has 1 O at 1.28 Å. At a charge of +3, with two unpaired electrons and 54% of the atoms' spin on two O, one O atom nearby moves 2.4 Å, into the empty site, and then has 2 O at 1.37 to 1.47 Å. At a charge of −2 the defect has the localised hole. 81% of its orbital is on one O. The O's bond to Al, of 1.83 Å, lengthens by 0.12 Å, and its bond to Te, of 1.84 Å, lengthens by 0.13 Å.", "These energies put the crystal 24 meV per atom above its competing phases of other formulas, which is within the functional's error, so it is taken as level with them, which narrows the chemical potentials' range or fixes them.", "Where a closed shell's last filled and first empty orbitals lay close in energy and were at least partly localised, our DFT code relaxed it in r²SCAN both without spin and as a triplet. For the charge of +3, where they lay 0.15 eV apart, the triplet was then relaxed in VASP too, and there it lies 0.19 eV lower than the closed shell, and so takes its place. No state with opposed spins and no net moment was sought.", "At a charge of −2 the defect can capture an electron from the conduction-band bottom, which frees 3.16 eV. The atoms then move, by 1.7 amu^½ Å in mass-weighted distance, and give 1.29 eV to phonons, so the emission peaks at 1.88 eV. Of that relaxation, 0.41 eV is the correction for the cell's size, mostly for the ions' polarisation beyond it. The motion and its forces are only those within the cell. By the forces that set off that motion, the phonons' mean energy is 72 meV, and so the Huang–Rhys factor is 18. That makes the band 0.72 eV wide at half its height in the cold, and 0.76 eV at 300 K. The two states' parabolas cross 0.68 eV up, which is the classical barrier to capture without light. Any error in HSE06's gap passes into these energies. Stiff modes rule the phonons' mean energy, so the Huang–Rhys factor is a lower bound. The electron is taken from its band's edge, though by this method it first traps itself in this crystal, by 0.85 eV, which would lower the zero-phonon line by as much. In our tests in GaN, this method's emission peaks were 0.15 to 0.9 eV too low.", "At a charge of −1 at least one starting structure didn't settle, or rearranged the whole cell, and is left out. At a charge of −1 or above, the vacancy's holes can bond the anions around it in many ways. So further starting structures brought those anions together, or moved one towards the empty site. The most promising new structures, if any, were also relaxed in r²SCAN, and count where it finds them clearly lower. A still lower one isn't ruled out.", "Where this defect's charge is +3, +2 or +1, an atom has left its site, or a carrier lies some way off, so the defect has no clear centre. The size correction's point charge is then put at whichever of several places, among the defect's parts, makes the correction largest. One point charge describes so extended a defect only roughly, so those energies and their levels are less sure.", "States at a charge of 0 and −1 aren't counted, since this method can't put a further, loosely held hole on the same footing as the trapped first one.", "With the Fermi level at the conduction-band bottom, Al on Sc's site and a distant vacancy of Al together cost 1.6 eV less, so there this vacancy may turn into such a pair. By this method a hole also traps itself in the perfect crystal, by 0.75 eV, so no more than the rest of its depth binds it to the defect. Whether a charge more positive than −1 is stable isn't known, since that turns on an energy that this method can't give.", "These numbers aren't settled, and are only for information. The charges that came out stable are +3, +2, +1, −2 and −3. Counted from the valence-band top, the runs put the level (+3/+2) at 0.56 eV, the level (+2/+1) at 0.88 eV and the level (+1/−2) at 1.40 eV.", "O₂ is taken as no richer than at 1000 K and 1 bar, and all else is at 0 K. With the Fermi level near enough to the conduction-band bottom its energy is below zero, so it would form until it had pushed the Fermi level back.", "The size correction reaches 2.2 eV, so the energy at a charge of −3 is less sure. Each charge's spin was chosen at a k-point that splits degenerate levels, and in PBEsol unless another came close there or a triplet was run as above, so a higher one may be the true one. Only the nearest neighbours are listed, so longer bonds may be left out. HSE06 often makes so wide a gap too narrow, by a few tenths of an eV or, in the widest, by over 2 eV, so levels may lie further from one edge or both than is given, and one just inside the true gap may be missed. The edges' error also passes into the formation energies of charged states, and of those with a shallow or localised carrier.", "Separate calculations, on this crystal or similar ones, suggest that, at a charge of +2 or −1, the vacancy may have a lower structure than this search found. So the values that this is estimated to change most aren't given, and others may be off by some tenths of an eV. The other values and notes are for the structures that were found, which may persist behind a barrier that wasn't calculated."]}, "run_times": {"this_property": ["Our DFT code, r²SCAN single point (18 atoms, 75 k-points): 7 s on 4 vCPUs (AMD EPYC).", "Our DFT code, HSE06 single point with band energies (18 atoms, 32 k-points, bands at 3 k-points): 35 s on 16 vCPUs (AMD EPYC).", "Our DFT code, r²SCAN single point with band energies (18 atoms, 144 k-points, bands at 4 k-points): 12 s on 4 vCPUs (AMD EPYC).", "Our DFT code, r²SCAN DFPT Γ-point phonons, permittivity and Born charges with their ground state (18 atoms, 75 k-points, further k-points of its own for the field's response): 35 s on 16 vCPUs (AMD EPYC).", "pydefect, finite-size charge corrections, 60 runs: 1 to 4 s each on 4 vCPUs, summing to 2.1 min.", "Our DFT code, r²SCAN relaxation of a supercell's atoms, to compare its spins, 2 runs (71 atoms, 1 k-point): 2.0 min (5 steps) and 8.9 min (spin-polarised, 11 steps) on 4 vCPUs (Intel Xeon).", "Its runs, timed or not, include those on the perfect crystal, and any on an element, but not those behind its hull of competing phases."]}}